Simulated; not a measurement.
{"formula": "TlHg2UBr6", "space_group": "Fm-3m", "property": "effective masses", "method": {"name": "r²SCAN+U without spin–orbit coupling or phonons, as the bare bands' conductivity masses, averaged over each edge's carriers at 300 K", "program": "The DFT code and BoltzTraP2 26.3.1"}, "notes": ["The distance to the next band is the least at one k-point, among the states within 0.1 eV of the edge.", "The masses are averaged over magnetic domains.", "The moments are held in their order, which a real crystal may have lost at 300 K. Another order, even of nearly the same energy, can halve or double a heavy mass.", "These masses can depend strongly on the U, and with the same U two codes differed by a quarter in one of our tests. Real carriers in such a crystal may hop as small polarons, which are left out.", "In reality an actinide's 5f bands are much changed by spin–orbit coupling and by correlation, which are left out, so the figures for any edge that is made of them are only a rough guide.", "The remaining notes are on the crystal's structure and ground state.", "The ground state's moments on uranium are the spins alone, without the orbital moments that spin–orbit coupling brings. The real moments on uranium, and their order, may be quite different, or they may vanish.", "In our tests on UO₂, CeO₂ and CeF₃, the gap in r²SCAN+U was about 1 to 3 eV too narrow (against the measured gaps in Chen and Kaltsoyannis, J. Phys. Chem. C 126, 11426, 2022; Lukens et al., Chemical Science, 2023; and Itoh et al., Journal of Luminescence, 2009).", "With spin–orbit coupling a gap in r²SCAN+U is usually too narrow, so it needn't be nearer the real one than the gap without.", "r²SCAN+U can choose the wrong magnetic order, or give one to a crystal that really has none."], "caution": "Some of these results are doubtful; see the notes after them.", "values": {"electron_mass_mₑ": 16, "electron_density_of_states_mass_mₑ": 15, "effective_density_of_conduction_states_at_300_K_per_cm3": 1.4e+21, "distance_to_the_next_conduction_band_of_its_spin_eV": 0.0, "hole_mass_mₑ": 3.3, "hole_density_of_states_mass_mₑ": 7.0, "effective_density_of_valence_states_at_300_K_per_cm3": 4.6e+20, "distance_to_the_next_valence_band_of_its_spin_eV": 0.0}, "structure": {"cell": {"a": 11.891}, "sites": [["Tl", "4a", 0, 0, 0], ["Hg", "8c", 0.25, 0.25, 0.25], ["U", "4b", 0.5, 0.5, 0.5], ["Br", "24e", 0.2738, 0, 0]], "relaxed_in": "r²SCAN+U (U = 1 eV on uranium)", "starting_structure": "a calculated one from the Alexandria database"}, "ground_state": {"method": "r²SCAN+U", "program": "dft", "energy_above_hull_meV_per_atom": 180, "magnetic_order": "antiferromagnetic"}, "notes_on_the_results": {"notes": ["The magnetic cell is twice as large as the crystal's primitive cell. That folds the bands, so the next band can be the same one, brought from another wavevector."], "on_the_method": {"known_error": "We have no test on magnets or on bands as narrow as its electrons' and holes', whose masses depend strongly on the functional and the U, and whose real carriers often hop as small polarons."}}, "run_times": {"this_property": ["r²SCAN+U single point with band energies, 5 runs (20 atoms, 64 k-points, spin-polarised): from 21 s (bands at 10 k-points) to 8.7 min (bands at 320 k-points) on 16 vCPUs, summing to 22 min.", "BoltzTraP2, band interpolation and Boltzmann transport (20 atoms, 14 bands, 302 irreducible k-points): 4 s on 4 vCPUs (Intel Xeon).", "Together these used 6.0 vCPU-hours."]}}